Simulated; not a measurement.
{"formula": "YNbPt2Sn2", "space_group": "Pmn2_1", "property": "large polarons", "method": {"name": "r²SCAN, by Fröhlich's model and Feynman's solution of it, from the band masses, the Born charges and the vibrations at Γ", "program": "dft", "known_error": "In our tests on six simple semiconductors and halides, the electrons' coupling lay within 20% of the value that follows from measurements in five (listed by Devreese, arXiv:cond-mat/0004497) and was half of it in CuCl (whose measured phonon we took from memory), and holes, edges of d or f bands and compounds of Pb, Bi or Po weren't tested."}, "notes": ["Spin–orbit coupling is left out. Where an edge is made of the levels of Pt or Sn, other than s levels, it can change that carrier's mass severalfold, and the other values change with the mass.", "Masses are in electron masses, at the polar phonons' energy from each band edge, and α is the Fröhlich coupling. The model leaves out short-range forces, which can trap a carrier whatever its α.", "Here k is in the reciprocal vectors of the cell that is given.", "The remaining notes are on the crystal's structure and ground state.", "In an intermetallic compound, boride, carbide or silicide of a transition metal, the gap in r²SCAN can be too wide as well as too narrow."], "caution": "Some of these results are doubtful; see the notes after them.", "values": {"electron_frohlich_coupling": 0.237, "electron_polaron_binding_meV": 5.1, "electron_polaron_mass_m_e": 0.79, "hole_frohlich_coupling": 0.287, "hole_polaron_binding_meV": 6.1, "hole_polaron_mass_m_e": 0.95, "mean_longitudinal_polar_phonon_meV": 21}, "structure": {"cell": {"a": 4.521, "b": 9.077, "c": 6.426}, "sites": [["Y", "2a", 0, 0.1232, 0], ["Nb", "2a", 0, 0.6225, 0.0083], ["Pt", "2a", 0, 0.3892, 0.2689], ["Pt", "2a", 0, 0.8545, 0.2358], ["Sn", "2a", 0, 0.1292, 0.4931], ["Sn", "2a", 0, 0.6243, 0.5191]], "relaxed_in": "r²SCAN", "starting_structure": "a calculated one from the Open Quantum Materials Database"}, "ground_state": {"method": "r²SCAN", "program": "dft", "energy_above_hull_meV_per_atom": 0, "magnetic_order": "none"}, "notes_on_the_results": {"notes": ["ε∞ is 17.99 and ε₀ is 22.3, and 1/ε∞ − 1/ε₀, as a mean over directions, is 0.0108. The longitudinal polar modes that screen most lie between 17 and 26 meV.", "Electrons, at the zone-boundary point k = (0.5, 0, 0): the conductivity mass is 0.76, and α uses ⟨√m⟩² = 0.74, over 2 bands. Summed over the polar modes, α is 0.24, and with a mean phonon of 21 meV the length √(ħ/2mω) is 15.6 Å. The polaron is bound by 5.1 meV, and its mass is 0.79. With the band's anisotropy, the coupling is taken to add to the polaron's mass as α = 0.26 would in a round band. By direction and band, the masses run from about 0.25 to 1.8 or more, so one mass stands for them only roughly.", "Holes, at the zone-boundary point k = (0, 0.5, 0): the conductivity mass is 0.90, and α uses ⟨√m⟩² = 1.1. Summed over the polar modes, α is 0.29, and with a mean phonon of 21 meV the length √(ħ/2mω) is 13.0 Å. The polaron is bound by 6.1 meV, and its mass is 0.95. With the band's anisotropy, the coupling is taken to add to the polaron's mass as α = 0.34 would in a round band. By direction and band, the masses run from about 0.48 to 3.9 or more, so one mass stands for them only roughly.", "With so narrow a calculated gap, ε∞ and a light band's mass can be far off, and the polarons' values with them."]}, "run_times": {"this_property": ["r²SCAN DFPT Γ-point phonons, permittivity and Born charges with their ground state (12 atoms, 96 k-points, further k-points of its own for the field's response): 3.5 min on 16 vCPUs (Intel Xeon).", "r²SCAN single point with band energies, 2 runs (12 atoms, 96 k-points, bands at 56 k-points): 18 to 30 s each on 16 vCPUs (Intel Xeon).", "Together these used 69 vCPU-minutes."]}}